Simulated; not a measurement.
{"formula": "Mn2RhO6", "space_group": "P-31m", "property": "effective masses", "method": {"name": "r²SCAN+U+rVV10 without spin–orbit coupling or phonons, as the bare bands' conductivity masses, averaged over each edge's carriers at 300 K", "program": "The DFT code and BoltzTraP2 26.3.1", "known_error": "Our tests don't cover masses that fail their checks, or that are from a gap under 0.1 eV."}, "notes": ["These masses can depend strongly on the U, and with the same U two codes differed by a quarter in one of our tests. Real carriers in such a crystal may hop as small polarons, which are left out.", "The remaining notes are on the crystal's structure and ground state.", "r²SCAN+U+rVV10 can choose the wrong magnetic order, or give one to a crystal that really has none."], "caution": "Some of these results are doubtful; see the notes after them.", "structure": {"cell": {"a": 5.052, "c": 4.369}, "sites": [["Mn", "2c", "1/3", "2/3", 0], ["Rh", "1a", 0, 0, 0], ["O", "6k", 0.3449, 0, 0.2191]], "relaxed_in": "r²SCAN+U+rVV10 (U = 1.7 eV on Mn)", "starting_structure": "a calculated one from the Alexandria database"}, "values": {"electron_mass_mₑ": null, "hole_mass_mₑ": null}, "ground_state": {"method": "r²SCAN+U+rVV10", "program": "dft", "energy_above_hull_meV_per_atom": 161, "magnetic_order": "ferrimagnetic"}, "notes_on_the_results": {"notes": ["Carrier masses, by BoltzTraP2 on the DFT code's bands in r²SCAN+U+rVV10 without spin–orbit coupling, whose gap is 0.09 eV. They are averaged over the carriers in all of a band edge's valleys at 300 K, with one relaxation time. Below, k is in the reciprocal axes of the conventional cell. The figures in these notes are only a guide, and aren't given as values.", "Electrons, whose edge lies at a point near k = (0.33, 0.33, 0.44): 3.36 mₑ in the ab plane and 11.4 along c, with a harmonic mean of 4.40. Their density-of-states mass, that of one band with both spins which would hold as many carriers as all their valleys do, is 6.74 mₑ. At the edge's own wavevector, the next band of its spin lies 1.70 eV higher. Among the states within 0.1 eV of the edge, that vertical distance falls to about 1.31 eV. The other spin's edge lies about 2.08 eV higher.", "Holes, whose edge lies at M: 1.25 mₑ in the ab plane and 3.05 along c, with a harmonic mean of 1.56. Their density-of-states mass, that of one band with both spins which would hold as many carriers as all their valleys do, is 2.91 mₑ. At the edge's own wavevector, the next band of its spin lies 0.73 eV lower. Among the states within 0.1 eV of the edge, that vertical distance falls to about 0.39 eV. The other spin's edge lies about 0.31 eV lower.", "With a gap under 0.1 eV the masses are unsure, since a slight error in the levels could close it, or change a light mass greatly.", "The remaining notes are on the crystal's structure and ground state.", "The crystal has moments on Rh, which has no U, and in our tests on such compounds so narrow a gap in r²SCAN+U+rVV10 was typically a seventh of HSE06's.", "The ground state leaves out spin–orbit coupling, which is strong on Rh, and can change or remove the moments, and with them the order and any gap."]}, "run_times": {"this_property": ["r²SCAN+U+rVV10 single point with band energies, 6 runs (9 atoms, 1,100 k-points, spin-polarised): from 10 s (bands at 1 k-point) to 22 s (bands at 320 k-points) on 16 vCPUs (AMD EPYC), summing to 92 s.", "BoltzTraP2, band interpolation and Boltzmann transport (9 atoms, 4 bands, 513 irreducible k-points): 12 s on 4 vCPUs (AMD EPYC).", "Together these used 25 vCPU-minutes."]}}